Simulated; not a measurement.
{"material": "Fm-3m ThN(100) on P6₃/mmc Ru(10-11)", "family": "joints between two conductors", "design": {"substrate": "Ru", "film": "ThN", "fit": 1}, "method": "One abrupt interface between two stoichiometric slabs in vacuum, at 0 K, with the film strained to the substrate. Indices are on the axes of each space group's standard setting. Each crystal was relaxed beforehand in r²SCAN+rVV10 in VASP. The learned potential PET-MAD ranked its faces and endings, and with D3 chose the arrangement, and but for magnetic metals and some other magnets set the film's thinning and inner displacements and each slab's far face, which DFT holds as they are. r²SCAN+rVV10 in our DFT code (PAW, 480 eV, dipole correction) relaxed up to 6 Å on each side of the interface, and the same atoms of each slab alone, for up to three pairs of endings. The values are those of the pair with the highest work of separation less the cost of its two cuts, which is the potential's less what the bare slabs gain in DFT.", "check_against_measurements": {"summary": "The works were compared with published values for 30 pairs. The 6 pairs of solid elements, whose values rest on estimated surface energies, were 0.27 J/m² off (root mean square), but the 24 of a metal on a carbide, nitride or boride, mostly measured as liquid drops and then raised by 28% (the median by which the solid metals' calculated surface energies exceed their liquids' measured surface tensions), were 1.3 J/m² too high on average, and their differences hardly beat predicting none (1.15 against 1.26 J/m²). The work functions of 41 faces, nearly all of elements, were 0.31 eV off, and 0.11 eV too low on average. Works between other compounds, and the distance, are unchecked. About a fifth of the library was added after this comparison: most of its magnets, ordered alloys and semimetals, every crystal of over 24 atoms, and those with Pr, Nd or a noble gas.", "properties": {"work of separation": {"bar": "missed, with an error in a change of 1.18 J/m², against a bar of 0.45 and 1.44 for predicting no change", "least_change_taken_as_resolved": "1.45 J/m²"}, "contact potential": {"bar": "missed, with an error in a change of 0.41 eV, against a bar of 0.30 and 0.82 for predicting no change", "least_change_taken_as_resolved": "0.45 eV"}}}, "warnings": ["Nothing tests how far the two crystals would react in time, or whether this interface could be grown. Other faces, endings or oxygen contents can give very different values."], "substrate": {"formula": "Ru", "space_group": "P6_3/mmc", "lattice_lengths_A": [2.699, 2.699, 4.267], "face": "(10-11)", "cells_in_the_ending": 1, "outer_planes_before_relaxing": "Ru, Ru at 0.3 Å, Ru at 2.1 Å, Ru at 2.4 Å", "bare_work_function_eV": 5.05}, "film": {"formula": "ThN", "space_group": "Fm-3m", "lattice_lengths_A": [5.16, 5.16, 5.16], "face": "(100)", "cells_in_the_ending": 1, "outer_planes_before_relaxing": "ThN, ThN at 2.6 Å", "on_the_relaxed_bare_face": "each element's outermost atom lies at a depth of 0.0 Å for N and 0.0 Å for Th", "note": "The lattice lengths are the unstrained crystal's, and the bare levels the strained film's.", "bare_work_function_eV": 2.39}, "fit": "3 cells of ThN(100) on 3 of Ru(10-11), with [001] along [2-1-1-3], in 39.4 Å² and 66 atoms; the film is strained by +2.1% and −3.4% in the plane and +0.7% along its normal", "values": {"work_of_separation_J_per_m2": 3.2, "shortest_distance_across_A": 2.51, "contact_potential_eV": -2.66}, "standard_errors": {}, "definitions": {"work_of_separation_J_per_m2": "The energy to part the interface into two relaxed slabs, with the film still strained.", "shortest_distance_across_A": "The shortest distance between an atom of the substrate and one of the film.", "contact_potential_eV": "The film's work function less the substrate's, on the bare faces that join."}, "search": ["the learned potential PET-MAD, with D3's dispersion, relaxed 32 placings, and has a work of separation of 3.35 J/m² for this one", "Ru ends, before relaxing and in one cell of its face, in Ru, Ru at 0.3 Å, Ru at 2.1 Å, Ru at 2.4 Å", "ThN ends, before relaxing and in one cell of its face, in ThN, ThN at 2.6 Å"], "other_endings": [], "bonding": "shortest distance across 2.51 Å (N–Ru, the film's atom first); contacts within 1.17 times their covalent radii and 0.7 Å of both atoms' shortest: N–Ru 2.5 per nm² at 2.51 Å, Th–Ru 17.8 per nm² at 2.69–3.36 Å", "structure": {"cell_A": [[1.35, 4.865, 0.0], [-8.097, 0.0, 0.0], [0.0, 0.0, 38.4]], "symbols": "Ru Ru Ru Ru Ru Ru Ru Ru Ru Ru Ru Ru Ru Ru Ru Ru Ru Ru Ru Ru Ru Ru Ru Ru Ru Ru Ru Ru Ru Ru Ru Ru Ru Ru Ru Ru Th N Th N Th N Th N Th N Th N Th N Th N Th N Th N Th N Th N Th N Th N Th N", "substrate_atoms": 36, "positions_from_the_learned_potential_A": [[-5.4, 4.69, 7.63], [-4.05, 2.47, 7.91], [-5.4, 0.92, 9.58], [-5.4, 3.54, 9.89], [-4.05, 2.06, 11.64], [-4.05, 4.68, 11.97], [-5.4, 3.18, 13.66], [-4.03, 0.93, 14.01], [-4.05, 4.29, 15.71], [-5.41, 2.03, 16.02], [-4.05, 0.48, 17.75], [-4.1, 3.09, 17.98], [-2.7, 4.69, 7.63], [-1.35, 2.47, 7.91], [-2.7, 0.92, 9.58], [-2.7, 3.54, 9.89], [-1.35, 2.06, 11.64], [-1.35, 4.68, 11.97], [-2.7, 3.18, 13.68], [-1.36, 0.92, 14.01], [-1.36, 4.29, 15.79], [-2.68, 2.05, 16.09], [-1.33, 0.52, 17.72], [-1.33, 3.11, 18.33], [-0.0, 4.69, 7.63], [-6.75, 2.47, 7.91], [-0.0, 0.92, 9.58], [-0.0, 3.54, 9.89], [-6.75, 2.06, 11.64], [-6.75, 4.68, 11.97], [-0.0, 3.18, 13.67], [-6.75, 0.93, 14.0], [-6.74, 4.34, 15.67], [-0.01, 2.09, 16.09], [-6.72, 0.55, 17.74], [-6.71, 3.22, 17.95], [-7.07, 2.32, 30.77], [-6.4, 4.77, 30.69], [-6.4, 4.76, 28.24], [-7.07, 2.33, 28.38], [-7.08, 2.33, 25.72], [-6.4, 4.76, 25.72], [-6.43, 4.76, 23.19], [-7.09, 2.34, 23.11], [-7.06, 2.27, 20.44], [-6.34, 4.79, 20.9], [-3.92, 3.95, 30.77], [-4.6, 1.52, 30.69], [-4.6, 1.51, 28.24], [-3.92, 3.95, 28.38], [-3.93, 3.95, 25.72], [-4.6, 1.52, 25.72], [-4.58, 1.51, 23.21], [-3.91, 3.95, 23.12], [-3.97, 3.99, 20.5], [-4.59, 1.5, 20.89], [-2.12, 0.7, 30.77], [-1.45, 3.14, 30.69], [-1.45, 3.14, 28.24], [-2.12, 0.71, 28.38], [-2.13, 0.71, 25.72], [-1.45, 3.14, 25.72], [-1.44, 3.14, 23.13], [-2.13, 0.71, 23.11], [-2.19, 0.73, 20.35], [-1.42, 3.13, 20.62]], "relaxed_positions_A": [[-5.4, 4.69, 7.63], [-4.05, 2.47, 7.91], [-5.4, 0.92, 9.58], [-5.4, 3.54, 9.89], [-4.05, 2.06, 11.64], [-4.05, 4.68, 11.97], [-5.39, 3.19, 13.68], [-4.03, 0.92, 14.01], [-4.03, 4.3, 15.71], [-5.39, 2.04, 16.04], [-4.03, 0.51, 17.75], [-4.06, 3.13, 17.97], [-2.7, 4.69, 7.63], [-1.35, 2.47, 7.91], [-2.7, 0.92, 9.58], [-2.7, 3.54, 9.89], [-1.35, 2.06, 11.64], [-1.35, 4.68, 11.97], [-2.69, 3.18, 13.68], [-1.35, 0.92, 14.01], [-1.34, 4.29, 15.79], [-2.67, 2.04, 16.08], [-1.32, 0.53, 17.75], [-1.37, 3.14, 18.26], [-0.0, 4.69, 7.63], [-6.75, 2.47, 7.91], [-0.0, 0.92, 9.58], [-0.0, 3.54, 9.89], [-6.75, 2.06, 11.64], [-6.75, 4.68, 11.97], [-0.0, 3.18, 13.68], [-6.74, 0.92, 14.0], [-6.75, 4.33, 15.7], [0.01, 2.07, 16.09], [-6.71, 0.57, 17.72], [-6.69, 3.21, 17.98], [-7.26, 2.41, 30.95], [-6.59, 4.85, 30.87], [-6.59, 4.84, 28.41], [-7.26, 2.41, 28.56], [-7.27, 2.42, 25.9], [-6.59, 4.85, 25.9], [-6.6, 4.85, 23.31], [-7.31, 2.42, 23.24], [-7.26, 2.35, 20.47], [-6.49, 4.87, 21.05], [-4.11, 4.03, 30.95], [-4.79, 1.61, 30.87], [-4.79, 1.6, 28.41], [-4.11, 4.04, 28.56], [-4.12, 4.04, 25.9], [-4.79, 1.6, 25.9], [-4.79, 1.61, 23.31], [-4.08, 4.03, 23.26], [-4.18, 4.11, 20.48], [-4.82, 1.57, 21.04], [-2.31, 0.79, 30.95], [-1.64, 3.23, 30.87], [-1.64, 3.22, 28.41], [-2.31, 0.79, 28.56], [-2.32, 0.79, 25.9], [-1.64, 3.23, 25.9], [-1.64, 3.23, 23.22], [-2.32, 0.8, 23.27], [-2.41, 0.84, 20.35], [-1.58, 3.22, 20.76]], "largest_force_eV_per_A": 0.049}, "run_times": ["structure search with the learned potential PET-MAD and D3 (66 atoms): 87 s on 16 vCPUs (AMD EPYC).", "r²SCAN+rVV10 relaxation of a slab in our DFT code, 2 runs (30 to 66 atoms): 186 to 631 s each on 16 vCPUs (AMD EPYC).", "r²SCAN+rVV10 single point of a slab in our DFT code, 2 runs (30 to 66 atoms): 99 to 389 s each on 16 vCPUs (AMD EPYC).", "r²SCAN+rVV10 relaxation of a slab in our DFT code (36 atoms): 38 s on 16 vCPUs (AMD EPYC).", "r²SCAN+rVV10 single point of a slab in our DFT code (36 atoms): 38 s on 16 vCPUs (AMD EPYC)."]}